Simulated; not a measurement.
{"formula": "MnSb3(PO4)6", "space_group": "P1", "property": "electric field gradients and quadrupole couplings", "method": {"name": "r²SCAN+U (U = 1.7 eV on Mn)", "program": "dft", "known_error": "In our tests on 74 crystals, none a known magnet or with a U, 83 quadrupole couplings lay typically 10% from the measured ones, but small ones can be far off, and in four salts with nearly degenerate d orbitals Fe's Mössbauer splittings were mostly 1.6 to 3 times too large."}, "notes": ["The gradients are for atoms at rest. Vzz is the tensor's principal value of largest size. A coupling is the size of eQVzz/h, for the isotope's tabulated quadrupole moment Q (Stone, IAEA, INDC(NDS)-0833, 2021). A site's number counts its element's sites in the structure's order.", "Spin–orbit coupling is left out, which can move the gradients at and beside Sb. In our tests it moved some heavy elements' by next to nothing, and Bi's in Bi₂Se₃ by over half.", "The gradients are those of the magnetic state, whose order, uneven filling of the orbitals or slight distortion can give a site a gradient or an asymmetry that the structure's symmetry forbids. Where it makes a site's atoms differ, the largest is given. An NQR line leaves out the hyperfine field of that order, which would split it.", "The remaining notes are on the crystal's structure and ground state.", "In our tests on oxides, the gap in r²SCAN with a U missed measured ones by 0.5 eV on average, and was about as often too wide as too narrow.", "r²SCAN+U can choose the wrong magnetic order, or give one to a crystal that really has none.", "With a U, an order of the d orbitals can distort a crystal far more than it really does."], "caution": "The crystal's structure or ground state is in some doubt; see the notes after the results.", "structure": {"cell": {"a": 8.253, "b": 8.299, "c": 8.8, "alpha": 62.09, "beta": 89.97, "gamma": 60.62}, "sites": [["Mn", "1a", 0, 0, 0], ["Sb", "1a", 0.2098, 0.5802, 0.6294], ["Sb", "1a", 0.4932, 0.0098, 0.4859], ["Sb", "1a", 0.7017, 0.5938, 0.1119], ["P", "1a", 0.0991, 0.0843, 0.2974], ["P", "1a", 0.3153, 0.0802, 0.8133], ["P", "1a", 0.386, 0.5055, 0.3069], ["P", "1a", 0.5989, 0.514, 0.8068], ["P", "1a", 0.8166, 0.8005, 0.3028], ["P", "1a", 0.8922, 0.7933, 0.813], ["O", "1a", 0.0935, 0.672, 0.7904], ["O", "1a", 0.1304, 0.0386, 0.1496], ["O", "1a", 0.1377, 0.885, 0.4779], ["O", "1a", 0.1757, 0.0106, 0.8551], ["O", "1a", 0.195, 0.6576, 0.1671], ["O", "1a", 0.2357, 0.3023, 0.7931], ["O", "1a", 0.2398, 0.147, 0.3253], ["O", "1a", 0.3453, 0.1109, 0.6306], ["O", "1a", 0.3734, 0.479, 0.4925], ["O", "1a", 0.4565, 0.448, 0.7944], ["O", "1a", 0.4884, 0.2739, 0.3373], ["O", "1a", 0.5164, 0.917, 0.9602], ["O", "1a", 0.5233, 0.7293, 0.6225], ["O", "1a", 0.5355, 0.5711, 0.2669], ["O", "1a", 0.559, 0.5715, 0.954], ["O", "1a", 0.6146, 0.9125, 0.3289], ["O", "1a", 0.7393, 0.904, 0.637], ["O", "1a", 0.8039, 0.3441, 0.8451], ["O", "1a", 0.8349, 0.6287, 0.2656], ["O", "1a", 0.836, 0.9745, 0.1562], ["O", "1a", 0.8671, 0.9613, 0.8509], ["O", "1a", 0.8787, 0.6087, 0.9656], ["O", "1a", 0.8901, 0.2734, 0.2588], ["O", "1a", 0.9721, 0.6595, 0.4864]], "relaxed_in": "r²SCAN+U (U = 1.7 eV on Mn)", "starting_structure": "a calculated one from the Materials Project"}, "values": {"sites": {"Mn": {"Vzz_1e21_V_per_m2": -9.87, "asymmetry": 0.12, "isotope": "55Mn", "quadrupole_coupling_size_MHz": 78.7, "highest_NQR_line_MHz": 23.6}, "Sb1": {"Vzz_1e21_V_per_m2": 3.36, "asymmetry": 0.39, "Vzz_axis": "at 82° to its shortest bond (to O)", "isotope": "121Sb", "quadrupole_coupling_size_MHz": 44.2, "highest_NQR_line_MHz": 12.9}, "Sb2": {"Vzz_1e21_V_per_m2": -4.14, "asymmetry": 0.36, "Vzz_axis": "towards a neighbouring O", "isotope": "121Sb", "quadrupole_coupling_size_MHz": 54.4, "highest_NQR_line_MHz": 15.9}, "Sb3": {"Vzz_1e21_V_per_m2": 3.96, "asymmetry": 0.13, "Vzz_axis": "towards a neighbouring O", "isotope": "121Sb", "quadrupole_coupling_size_MHz": 52.0, "highest_NQR_line_MHz": 15.5}, "P1": {"Vzz_1e21_V_per_m2": -2.81, "asymmetry": 0.36}, "P2": {"Vzz_1e21_V_per_m2": -3.13, "asymmetry": 0.67}, "P3": {"Vzz_1e21_V_per_m2": -4.5, "asymmetry": 0.1}, "P4": {"Vzz_1e21_V_per_m2": -4.86, "asymmetry": 0.34}, "P5": {"Vzz_1e21_V_per_m2": -2.94, "asymmetry": 0.26}, "P6": {"Vzz_1e21_V_per_m2": -3.16, "asymmetry": 0.61}, "O1": {"Vzz_1e21_V_per_m2": 13.4, "asymmetry": 0.41, "isotope": "17O", "quadrupole_coupling_size_MHz": 8.28, "highest_NQR_line_MHz": 2.41}, "O2": {"Vzz_1e21_V_per_m2": 10.4, "asymmetry": 0.31, "isotope": "17O", "quadrupole_coupling_size_MHz": 6.46, "highest_NQR_line_MHz": 1.9}, "O3": {"Vzz_1e21_V_per_m2": 14.3, "asymmetry": 0.12, "isotope": "17O", "quadrupole_coupling_size_MHz": 8.87, "highest_NQR_line_MHz": 2.65}, "O4": {"Vzz_1e21_V_per_m2": 10.6, "asymmetry": 0.27, "isotope": "17O", "quadrupole_coupling_size_MHz": 6.59, "highest_NQR_line_MHz": 1.95}, "O5": {"Vzz_1e21_V_per_m2": 8.55, "asymmetry": 0.13, "isotope": "17O", "quadrupole_coupling_size_MHz": 5.29, "highest_NQR_line_MHz": 1.58}, "O6": {"Vzz_1e21_V_per_m2": 13.4, "asymmetry": 0.41, "isotope": "17O", "quadrupole_coupling_size_MHz": 8.3, "highest_NQR_line_MHz": 2.41}, "O7": {"Vzz_1e21_V_per_m2": 13.5, "asymmetry": 0.42, "isotope": "17O", "quadrupole_coupling_size_MHz": 8.35, "highest_NQR_line_MHz": 2.43}, "O8": {"Vzz_1e21_V_per_m2": 14.1, "asymmetry": 0.22, "isotope": "17O", "quadrupole_coupling_size_MHz": 8.72, "highest_NQR_line_MHz": 2.59}, "O9": {"Vzz_1e21_V_per_m2": 13.9, "asymmetry": 0.19, "isotope": "17O", "quadrupole_coupling_size_MHz": 8.59, "highest_NQR_line_MHz": 2.56}, "O10": {"Vzz_1e21_V_per_m2": 13.2, "asymmetry": 0.51, "isotope": "17O", "quadrupole_coupling_size_MHz": 8.14, "highest_NQR_line_MHz": 2.33}, "O11": {"Vzz_1e21_V_per_m2": 13.3, "asymmetry": 0.54, "isotope": "17O", "quadrupole_coupling_size_MHz": 8.23, "highest_NQR_line_MHz": 2.35}, "O12": {"Vzz_1e21_V_per_m2": 12.8, "asymmetry": 0.33, "isotope": "17O", "quadrupole_coupling_size_MHz": 7.93, "highest_NQR_line_MHz": 2.33}, "O13": {"Vzz_1e21_V_per_m2": 13.9, "asymmetry": 0.32, "isotope": "17O", "quadrupole_coupling_size_MHz": 8.6, "highest_NQR_line_MHz": 2.53}, "O14": {"Vzz_1e21_V_per_m2": 13.9, "asymmetry": 0.34, "isotope": "17O", "quadrupole_coupling_size_MHz": 8.59, "highest_NQR_line_MHz": 2.52}, "O15": {"Vzz_1e21_V_per_m2": 12.6, "asymmetry": 0.39, "isotope": "17O", "quadrupole_coupling_size_MHz": 7.81, "highest_NQR_line_MHz": 2.28}, "O16": {"Vzz_1e21_V_per_m2": 13.4, "asymmetry": 0.44, "isotope": "17O", "quadrupole_coupling_size_MHz": 8.3, "highest_NQR_line_MHz": 2.4}, "O17": {"Vzz_1e21_V_per_m2": 14.2, "asymmetry": 0.18, "isotope": "17O", "quadrupole_coupling_size_MHz": 8.8, "highest_NQR_line_MHz": 2.62}, "O18": {"Vzz_1e21_V_per_m2": 8.71, "asymmetry": 0.21, "isotope": "17O", "quadrupole_coupling_size_MHz": 5.39, "highest_NQR_line_MHz": 1.6}, "O19": {"Vzz_1e21_V_per_m2": 13.8, "asymmetry": 0.34, "isotope": "17O", "quadrupole_coupling_size_MHz": 8.54, "highest_NQR_line_MHz": 2.51}, "O20": {"Vzz_1e21_V_per_m2": 10.4, "asymmetry": 0.24, "isotope": "17O", "quadrupole_coupling_size_MHz": 6.43, "highest_NQR_line_MHz": 1.91}, "O21": {"Vzz_1e21_V_per_m2": 10.6, "asymmetry": 0.3, "isotope": "17O", "quadrupole_coupling_size_MHz": 6.57, "highest_NQR_line_MHz": 1.94}, "O22": {"Vzz_1e21_V_per_m2": 12.7, "asymmetry": 0.42, "isotope": "17O", "quadrupole_coupling_size_MHz": 7.84, "highest_NQR_line_MHz": 2.28}, "O23": {"Vzz_1e21_V_per_m2": 14.1, "asymmetry": 0.26, "isotope": "17O", "quadrupole_coupling_size_MHz": 8.73, "highest_NQR_line_MHz": 2.59}, "O24": {"Vzz_1e21_V_per_m2": 14.0, "asymmetry": 0.18, "isotope": "17O", "quadrupole_coupling_size_MHz": 8.68, "highest_NQR_line_MHz": 2.59}}}, "ground_state": {"method": "r²SCAN+U", "program": "dft", "energy_above_hull_meV_per_atom": 0, "magnetic_order": "ferromagnetic", "kind_of_order_is_decided_in_this_method": false}, "notes_on_the_results": {"notes": ["By Löwdin's projections, Sb1's p orbital along the axis of Vzz holds 0.55 electrons, and the two across it 0.55 each on average; Sb2's p orbital along the axis of Vzz holds 0.55 electrons, and the two across it 0.55 each on average; Sb3's p orbital along the axis of Vzz holds 0.55 electrons, and the two across it 0.55 each on average. These counts move charge from anions to cations, so they compare only between sites with like neighbours, and to about 0.03 electron. In our tests an imbalance of under 0.2 electron followed the gradient poorly.", "The remaining notes are on the crystal's structure and ground state.", "The crystal's relaxation began in space group R3 with 34 atoms in the primitive cell, and didn't keep that symmetry.", "The magnetic order is undecided, since the lowest states are too close to rank with confidence. The spins lie 8.3 Å or more apart and hardly couple, so they would be paramagnetic at all but the lowest temperatures.", "The electrons with a U may settle in several states, and this is the lowest that a search found in this cell."]}, "run_times": {"this_property": ["r²SCAN+U single point with electric field gradients (34 atoms, 120 k-points, spin-polarised): 3.1 min on 16 vCPUs (AMD EPYC).", "r²SCAN+U single point (34 atoms, 120 k-points, spin-polarised): 3.9 min on 16 vCPUs (AMD EPYC).", "Together these used 1.9 vCPU-hours."]}}